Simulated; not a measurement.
{"formula": "BaSrW2O8", "space_group": "I-4m2", "property": "Pockels effect", "method": {"name": "r²SCAN perturbation theory for χ⁽²⁾, the Raman tensors, the Born charges and the vibrations at Γ, in a clamped cell at 0 K and at low optical frequency", "program": "The DFT code, with our own scripts for combining those by Veithen, Gonze and Ghosez's formula", "known_error": "In our tests on ten bulk crystals with gaps over 1.5 eV in r²SCAN, a main entry was typically 16% from the measured one and 0.6 to 1.3 times it, but three or four times off against films of AlN and GaN, and other entries were rougher."}, "notes": ["r is in Voigt's notation, with x, y and z along a, b and c. Symmetry gives the entries that aren't listed, and all change sign in the inverted crystal.", "Each largest value is over all polarisations of the light and directions of the field. The field's sense, which isn't given, is the one that makes r positive, and its parts' signs follow that.", "A field E changes the refractive index n by −n³rE/2.", "The values leave out spin–orbit coupling.", "The remaining notes are on the crystal's structure and ground state.", "In a wide-gap oxide of Ti, V, Nb, Ta, Mo or W, the gap in r²SCAN is typically 0 to 15% below the measured edge of absorption, by our tests."], "values": {"largest_r_pm_per_V": 0.31, "largest_n3r_pm_per_V": 1.48, "largest_n3r_over_the_permittivity_along_the_field_pm_per_V": 0.21, "of_the_largest_r": {"light_polarised": "at θ = 71° from z and φ = 0° from x", "field": "at θ = 27° from z and φ = 180° from x", "electrons_part_pm_per_V": -0.02, "ions_part_pm_per_V": 0.33, "clamped_permittivity_along_the_field": 7.89, "vibrations_that_give_most": [{"frequency_cm-1": 125, "part_pm_per_V": 1.01, "kinetic_energy": "76% on Sr"}, {"frequency_cm-1": 156, "part_pm_per_V": -0.44, "kinetic_energy": "60% on Ba, 24% on W and 13% on O"}, {"frequency_cm-1": 843, "part_pm_per_V": -0.39, "kinetic_energy": "88% on O and 12% on W"}]}, "of_the_largest_n3r": {"light_polarised": "at θ = 62° from z and φ = 0° from x", "field": "at θ = 39° from z and φ = 180° from x", "refractive_index": 1.695, "r_pm_per_V": 0.3, "electrons_part_pm_per_V": -0.01, "ions_part_pm_per_V": 0.31, "vibrations_that_give_most": [{"frequency_cm-1": 125, "part_pm_per_V": 0.77, "kinetic_energy": "76% on Sr"}, {"frequency_cm-1": 156, "part_pm_per_V": -0.33, "kinetic_energy": "60% on Ba, 24% on W and 13% on O"}]}, "of_the_largest_n3r_over_the_permittivity": {"light_polarised": "at θ = 50° from z and φ = 0° from x", "field": "at θ = 65° from z and φ = 180° from x", "refractive_index": 1.71, "r_pm_per_V": 0.28, "electrons_part_pm_per_V": 0.02, "ions_part_pm_per_V": 0.26, "clamped_permittivity_along_the_field": 6.58, "vibrations_that_give_most": [{"frequency_cm-1": 125, "part_pm_per_V": 0.32, "kinetic_energy": "76% on Sr"}, {"frequency_cm-1": 155, "part_pm_per_V": 0.23, "kinetic_energy": "41% on O, 32% on Ba, 17% on W and 11% on Sr"}]}, "r_pm_per_V": {"r13": 0.3, "r51": -0.23}, "electrons_parts_pm_per_V": {"r13": -0.04, "r51": -0.04}, "ions_parts_pm_per_V": {"r13": 0.35, "r51": -0.19}, "refractive_indices_for_light_polarised": {"across c": 1.676, "along c": 1.765}}, "structure": {"cell": {"a": 7.871, "c": 7.028}, "sites": [["Ba", "2a", 0, 0, 0], ["Sr", "2c", 0, 0.5, 0.25], ["W", "2b", 0, 0, 0.5], ["W", "2d", 0, 0.5, 0.75], ["O", "8i", 0.181, 0, 0.6524], ["O", "8i", 0.3242, 0, 0.0914]], "relaxed_in": "r²SCAN", "starting_structure": "a calculated one from the Alexandria database"}, "ground_state": {"method": "r²SCAN", "program": "dft", "energy_above_hull_meV_per_atom": 58, "magnetic_order": "none"}, "notes_on_the_results": {"notes": ["The electrons' response keeps r²SCAN's own gap, which is about 5.1 eV on its k-mesh, though a mesh can miss the band edges. The cell is clamped, as above its acoustic resonances, so the part that a piezoelectric strain adds is left out.", "An assumed error of 0.06 eV/Å² in the force constants could change the largest r by about 0.03 pm/V.", "An assumed error of 0.06 eV/Å² in the force constants could change the r in the largest n³r by about 0.03 pm/V."]}, "run_times": {"this_property": ["r²SCAN DFPT Raman tensors and χ⁽²⁾ with their ground state (12 atoms, 3×3×3 k-mesh, further k-points of its own for the field's response): 16 s on 16 vCPUs (AMD EPYC).", "r²SCAN DFPT Γ-point phonons, permittivity and Born charges with their ground state (12 atoms, 45 k-points, further k-points of its own for the field's response): 33 s on 16 vCPUs (Intel Xeon).", "Together these used 13 vCPU-minutes."]}}